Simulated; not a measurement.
{"step": "N2H4* → NH2NH* + H*", "covered_by": "F*, 12 in the cell, or 10.8 a nm²", "face": "Mo(321)", "about": "Part of a network of reactions for the thermal atomic layer deposition of Mo on itself. The slab was cut from the crystal at rev-vdW-DF2's lattice (a = 3.149 Å), and is 8.2 Å thick, with its lowest 45% of atoms held. It has narrow (110) terraces, between close-packed steps. In rev-vdW-DF2's tests of this slab with Cl, CO and an adatom, a finer k-mesh than the energies' moved an energy of adsorption by up to 0.02 eV (0.9%), a wider cell (where the site was the same) by 0.010 eV (0.5%), and more held layers by 0.007 eV (0.4%), where the percentages are of those energies' mean size.", "method": "Plane-wave PAW DFT in our DFT code. rev-vdW-DF2 made the structures and vibrations, from starts that learned potentials proposed, and r²SCAN+rVV10, optB88-vdW and RPBE are single points on those structures. optB88-vdW is close kin to rev-vdW-DF2, so their agreement shows little. RPBE has no dispersion, so it binds large fragments too weakly, to the slab and to each other. A star marks what is adsorbed. Energies are electronic, with no zero-point energy unless they say so. PET-MAD ran with D3 dispersion. The slab is Mo66, with its lowest 30 atoms held, in a cell of 1.11 nm² by 25 Å, with a dipole correction. Its k-mesh is 2×2 shifted for structures and 3×3 for energies, which are extrapolated from a Gaussian smearing of 0.2 eV. Each energy had a search for lower electronic states. rev-vdW-DF2's also tested for a magnet, and the other methods have spin only where it found one. In a bond or a structure the slab's atoms are marked (s) and the layer's (l), and z is from the slab's highest atom under the layer alone. Atoms count as bonded within 1.22 times the sum of their covalent radii plus 0.1 Å, and hollows of different stacking aren't told apart. Wavenumbers are with the slab held still, so by the reduced mass the stretch of a bond to one of its atoms is too low, by up to about half where that atom is much the lighter. The layer is held still too, so the stretch of a heavy atom's bond to one of its light atoms can be several times too low. The layer's copies are spectators, and whatever the equation names is added to them. Every structure has that same count, which stay whole on the slab but are arranged anew, and its energy is taken against the layer alone, as its own search arranged it, which needn't be the lowest way. What is added can squeeze the spectators into the rest of a small cell, which can cost more than on a wide face at this coverage. Only a metal atom that is added, bare or in a complex, may bond to spectators, and not if one of its ligands is their like. Any other bond to one counts as another species, and so as another step. Whether such a layer would form, or last at a process's temperature, isn't tested here. Each reactant and product is at its lowest found, in a cell of its own with the whole layer.", "the_layer_alone_in_rev-vdW-DF2": {"copies_by_their_bonds": {"F to 2 Mo": 6, "F to 3 Mo": 6}}, "search": "The learned potential PET-MAD began 18 scans and 40 guesses with the bonds half made, tried tops in 96 further arrangements of the spectators, and refined the lowest. DFT tried 2 of its lowest paths, and a lower one may exist. Moves between sites, of the spectators too, are taken to be faster than the step.", "known_errors": ["Against 15 barriers of small molecules on Ru, Rh, Ir and NiAl, derived from measurements (three are those of functionals that match molecular beams, one of them RPBE), the mean absolute error was 0.41 eV (46% of the mean size) in rev-vdW-DF2, 0.50 (55%) in r²SCAN+rVV10, 0.35 (39%) in optB88-vdW and 0.16 (18%) in RPBE. On average rev-vdW-DF2 put the 7 from the gas 0.56 eV (77%) too low, the 5 splittings on the surface 0.29 eV (31%) too low and the 3 recombinations 0.28 eV (22%) too high. In rev-vdW-DF2, 29 differences between them of over 0.2 eV (0.87 on average) were 58% off, and 86% had the right sign. So rev-vdW-DF2 missed our pass mark (0.2 eV and 25%, with differences under 50% off and 85% right in sign). RPBE met it. Trends between faces are barely tested. No measured case had a halogen, a precursor or a large ligand, or was on Mo or a silicide.", "That check is of clean faces. Among spectators only two values were checked, water's binding among O on Ru and CO's barrier to burning among O on Rh (with 0.44 of a layer, against the measured 0.5), and the mean absolute error was 0.18 eV (20% of the mean size) in rev-vdW-DF2, 0.33 (37%) in r²SCAN+rVV10, 0.18 (21%) in optB88-vdW and 0.27 (30%) in RPBE. These are too few for a pass.", "A lower arrangement may exist. A fragment that is no step's reactant has seldom had such a start.", "Of 161 random states and tops on covered faces, a search twice as long from another seed found one lower by over 0.1 eV for 29 (18%), by 1.12 eV at most, and only a higher one for 25. It found one for 1 of the 2 that had none.", "In 14 random cases with no spin in the narrower cells, VASP's r²SCAN+rVV10 gave the saddles' heights over their two ends within 0.008 eV of this program's on average (1.0% of their mean size), and 0.04 eV at worst."], "outcome": "The top is a saddle that was converged on DFT's forces, with a negative curvature along its mode. DFT relaxations from its two sides gave the structures before and after it. Those could stop at 0.05 eV/Å, so either may be a shelf and no true minimum.", "top_above_the_reactants_eV": {"covered": {"rev-vdW-DF2": 0.82, "r²SCAN+rVV10": 0.85, "optB88-vdW": 0.92, "RPBE": 0.96, "range": "0.14 eV, 16% of their mean size (0.10 eV without RPBE)"}, "clean": {"rev-vdW-DF2": 0.6, "r²SCAN+rVV10": 0.65, "optB88-vdW": 0.66, "RPBE": 0.81}}, "top_above_the_free_molecule_eV": {"covered": {"rev-vdW-DF2": -0.56, "r²SCAN+rVV10": -0.66, "optB88-vdW": -0.49, "RPBE": 0.61, "range": "1.27 eV, 219% of their mean size (0.17 eV without RPBE)", "signs": "differ, but only by RPBE's"}, "clean": {"rev-vdW-DF2": -1.28, "r²SCAN+rVV10": -1.41, "optB88-vdW": -1.2, "RPBE": -0.33}}, "top_above_the_products_eV": {"covered": {"rev-vdW-DF2": 1.17, "r²SCAN+rVV10": 1.24, "optB88-vdW": 1.17, "RPBE": 1.08, "range": "0.16 eV, 14% of their mean size (0.07 eV without RPBE)"}, "clean": {"rev-vdW-DF2": 1.73, "r²SCAN+rVV10": 1.89, "optB88-vdW": 1.8, "RPBE": 1.84}}, "reaction_energy_eV": {"covered": {"rev-vdW-DF2": -0.35, "r²SCAN+rVV10": -0.38, "optB88-vdW": -0.25, "RPBE": -0.12, "range": "0.26 eV, 95% of their mean size (0.13 eV without RPBE)", "signs": "agree"}, "clean": {"rev-vdW-DF2": -1.14, "r²SCAN+rVV10": -1.24, "optB88-vdW": -1.15, "RPBE": -1.03}}, "rise_of_the_top_from_the_clean_face_eV": {"rev-vdW-DF2": 0.71, "r²SCAN+rVV10": 0.75, "optB88-vdW": 0.71, "RPBE": 0.93, "range": "0.22 eV, 28% of their mean size (0.04 eV without RPBE)", "signs": "agree"}, "rates": {"about": "By transition-state theory, at kT/h over the highest in free energy of the top and the two sides, with no tunnelling, diffusion or count of equivalent paths. Where two fragments meet, a constant is per site, and is to be multiplied by both coverages. The adsorbate's atoms vibrate harmonically on a rigid slab, with imaginary modes and those under 50 cm⁻¹ raised to that, which understates the entropy of what is loosely bound. They leave out the layer's own vibrations and the entropy of its arrangements.", "°C": [200, 300, 400], "forward": {"rev-vdW-DF2_zero_point_change_to_the_top_eV": -0.16, "rev-vdW-DF2_prefactor_over_the_top_at_300_°C_per_s": "1.8e+12", "log10_rate_constant_per_s": {"rev-vdW-DF2": [5.2, 6.4, 7.3], "r²SCAN+rVV10": [4.9, 6.2, 7.1], "optB88-vdW": [4.1, 5.6, 6.6], "RPBE": [3.8, 5.3, 6.3], "range": [1.4, 1.1, 1.0], "range_without_RPBE": [1.1, 0.8, 0.7]}}, "backward": {"rev-vdW-DF2_zero_point_change_to_the_top_eV": -0.05, "rev-vdW-DF2_prefactor_over_the_top_at_300_°C_per_s": "1.4e+13", "log10_rate_constant_per_s": {"rev-vdW-DF2": [1.1, 3.3, 4.8], "r²SCAN+rVV10": [0.4, 2.7, 4.3], "optB88-vdW": [1.1, 3.3, 4.8], "RPBE": [2.1, 4.1, 5.5], "range": [1.7, 1.4, 1.2], "range_without_RPBE": [0.7, 0.6, 0.5]}}, "from_the_gas": {"about": "Of an ideal gas that is trapped at every collision, and then either leaves or takes this step, on 15 sites a nm². It assumes a free way to where the path begins, which may be a ready hole in the layer, so the real chance may be orders of magnitude lower.", "collisions_per_site_and_s_at_10_Pa": [14000.0, 13000.0, 12000.0], "log10_chance_per_collision_if_the_way_in_is_free": {"rev-vdW-DF2": [0.0, -0.1, -0.4], "r²SCAN+rVV10": [0.0, 0.0, -0.1], "optB88-vdW": [-0.1, -0.4, -0.9], "RPBE": [-10.8, -9.8, -9.0], "range": [10.8, 9.8, 8.9], "range_without_RPBE": [0.1, 0.4, 0.8]}}}, "in_rev-vdW-DF2": {"apart": {"N2H4*": "N to 1 Mo (×2)", "H*": "H to 3 Mo", "NH2NH*": "N to 2 Mo; N to 1 Mo"}, "along_the_path": {"before": {"eV_against_the_top_on_the_structures_mesh": -0.76, "parting_N1–H3_Å": 1.03, "bonded": "N to 1 Mo (×2)"}, "top": {"eV_against_the_top_on_the_structures_mesh": 0.0, "parting_N1–H3_Å": 1.33, "bonded": "N to 2 Mo; H to 1 Mo; N to 1 Mo"}, "after": {"eV_against_the_top_on_the_structures_mesh": -0.78, "parting_N1–H3_Å": 2.13, "bonded": "N to 2 Mo; H to 3 Mo; N to 1 Mo"}}, "at_the_top": {"bonds_to_the_slab_Å": {"N1–Mo(s)": [2.23, 2.41], "H3–Mo(s)": [1.95], "N4–Mo(s)": [2.32]}, "own_bonds_Å": {"N1–H2": 1.03, "N1–H3": 1.33, "N1–N4": 1.44, "N4–H5": 1.03, "N4–H6": 1.03}, "bader_charge_e": -0.15, "bader_charges_e": {"N1": -0.72, "H2": 0.41, "H3": 0.02, "N4": -0.7, "H5": 0.41, "H6": 0.43}, "work_function_eV": {"the_layer_alone": 5.55, "with_it": 5.11}, "wavenumbers_cm-1": "1125i 228 275 345 352 454 607 801 951 1034 1085 1240 1295 1481 1567 3267 3287 3385", "to_the_nearest_spectators_Å": ["H6–F(l) 2.08", "H2–F(l) 2.22", "H3–F(l) 2.40"], "structure_Å": "N1 0.00 0.00 0.84; H2 -0.17 0.80 1.48; H3 0.95 0.55 0.09; N4 0.72 -1.07 1.47; H5 0.27 -1.32 2.36; H6 1.71 -0.82 1.63; Mo(s) 0.12 -0.07 -1.56; Mo(s) -1.89 -0.78 -0.04; Mo(s) 0.07 -2.74 0.00; F(l) 3.24 -1.20 0.28; F(l) -0.68 2.66 0.37; F(l) 2.94 1.26 1.21"}}, "doubts": ["The barrier to getting through the layer from the gas has no estimate here, and may be what limits this step."], "run_times": ["a search for a fragment's layers with the learned potential PET-MAD (92 atoms): 2,393 s on 16 vCPUs (AMD EPYC).", "anneals by molecular dynamics, and relaxations with a learned potential, and not DFT (78 atoms): 131 s on one shared H100.", "relaxations with a learned potential, and not DFT (78 atoms): 2 s on one shared H100.", "rev-vdW-DF2 relaxation of a slab in our DFT code, 4 runs (78 atoms): 88 to 220 s each on 16 vCPUs (AMD EPYC).", "rev-vdW-DF2 single point on a slab in our DFT code, with a search for lower electronic states, 3 runs (78 to 84 atoms): 23 to 678 s each on 16 vCPUs (AMD EPYC, Intel Xeon).", "a search for a fragment's poses with the learned potential PET-MAD (72 atoms): 180 s on 16 vCPUs (AMD EPYC).", "a search for a step's saddles with the learned potential PET-MAD, 2 runs (72 to 84 atoms): 1,062 to 1,544 s each on 16 vCPUs (AMD EPYC).", "a search for a fragment's poses among spectators with the learned potential PET-MAD (84 atoms): 245 s on 16 vCPUs (AMD EPYC).", "rev-vdW-DF2 search for a saddle and its ends in our DFT code, with the learned potential PET-MAD choosing the steps (84 atoms): 1,009 s on 16 vCPUs (Intel Xeon).", "r²SCAN+rVV10 single point on a slab in our DFT code, with a search for lower electronic states, 2 runs (78 to 84 atoms): 176 to 198 s each on 16 vCPUs (AMD EPYC).", "optB88-vdW single point on a slab in our DFT code, with a search for lower electronic states, 2 runs (78 to 84 atoms): 65 to 85 s each on 16 vCPUs (AMD EPYC).", "RPBE single point on a slab in our DFT code, with a search for lower electronic states, 2 runs (78 to 84 atoms): 43 to 56 s each on 16 vCPUs (AMD EPYC).", "rev-vdW-DF2 force constants of an adsorbate by finite differences in our DFT code (84 atoms): 771 s on 16 vCPUs (Intel Xeon)."]}